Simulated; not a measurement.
{"material": "amorphous HfAl₂O₅", "defect": "Ga in place of Al", "method": "These results are calculated by density functional theory, in the hybrid HSE06 unless a key names another functional. The film is modelled by 6 periodic cells, with no surface, which were chosen from 8 for a low energy and a wide gap. First the learned potential PET-MAD-S 1.6 quenched them from the melt at about 70 K/ps, with springs to keep hot anions from pairing. r²SCAN then aged each by keeping whichever of over 100 local disturbances lowered it, and r²SCAN+rVV10 relaxed it to zero stress. Plain r²SCAN then relaxed its atoms once more. Each site is a random Al atom of a cell. The film only relaxes about the defect, and isn't melted or annealed with it, so an impurity that was there during growth may be bonded otherwise. Our plane-wave PAW DFT code relaxed each charge at fixed volume and spin, first in r²SCAN (500 eV) from distorted starts and from the neighbouring charges' structures, and then in HSE06 (450 eV) from the best of those, at the k-point (¼, ¼, ¼), with Γ too for the band edges. Spin–orbit coupling and zero-point motion are left out. Charged cells have Kumagai and Oba's correction, and vertical levels that of Gake et al., both in our own code, with the film's dielectric constants from perturbation theory in r²SCAN, at Γ in one to three of its cells.", "known_error": "In our tests, mostly on vacancies, H and main-group guests in oxides and nitrides, a site's thermodynamic level in HSE06 moved by 0.05 eV in VASP at the same structures (root mean square), by 0.2 in a cell four times as large, and by 0.2 with 60% more starts, which moved a mean of six sites by 0.1. Most hardly moved, and a few by 1 eV or more. Those starts moved HSE06's vertical levels by 0.4 eV, and formation energies in both HSE06 and r²SCAN by 0.2, apart from two sites in Si₃N₄. Where we compared them, HSE06's gaps of such cells lay from about 1.5 eV under measured ones (SiO₂ and AlN) to about 1 over (Nb₂O₅), so whether a level near an edge is in a real film's gap isn't settled.", "check_against_measurements": "In HSE06, eleven vertical levels in amorphous oxides were 0.9 eV from measured absorption, photoemission and detrapping energies (root mean square), which misses our bar of 0.6, though an absorption also has the attraction that these leave out. The error in a change was 1.2 eV, against 2.1 for predicting none. HSE06's thermodynamic levels in two silicate glasses failed against redox potentials in melts: under 80% of pairs were in order, and changes were worse than predicting none. A melt compensates each charge and these cells don't, and the errors follow the defect's charge, by about 1 eV for each unit.", "definitions": "A level is the Fermi level at which two relaxed charges are equal in energy, whatever barrier lies between them. A vertical level keeps the atoms of its first charge, and has no attraction between electron and hole. Each method's edges are its own highest filled and lowest empty levels of the same cell with nothing added. They can be tail states, and they and the film's own traps can lie on the miscoordinated atoms that a fast quench leaves. U is the level at which a charge gains an electron less that at which it loses one. It is given only at sites where every carrier is on or beside the defect, and the spin on the Ga changes in both steps with no bond between anions made or broken, so its mean needn't be the difference of the mean levels. A carrier counts as spread if under about half of it lies in a sphere of 15 atoms' volume. So small a cell can't hold a shallow, hydrogen-like state. A state with no unpaired electron is spin-restricted. Each method has its own state of each charge, which is the lowest that it found, except that one with a spread carrier has to be 0.7 eV lower to count, and one with a carrier trapped elsewhere 0.5 eV. Charges that weren't tried can be lower, as the film itself can trap further carriers. A bond is any contact within 0.45 Å of the covalent radii's sum that no third atom bridges at over 80°. Formation energies have the Fermi level at the method's own valence edge, and exchange atoms with α-Ga and fcc Al. They leave out what the glass itself gained, where undoing the defect shows a gain. If the Ga held all the change, its formal valence would be the charge plus 3. An atom's spin or share is that in its Voronoi cell.", "charges_tried": ["+1", "0", "−1", "−2"], "site": "5 of 6", "place_angstrom": [1.08, 3.37, 8.15], "bonds_of_the_Al_that_was_there_in_r2scan": "O at 1.78, O at 1.78, O at 1.83, O at 1.89, O at 1.95 Å", "the_host_cells_atoms_by_number_of_bonds_in_r2scan": {"Al": {"4": 15, "5": 12, "6": 1}, "Hf": {"5": 1, "6": 10, "7": 3}, "O": {"2": 6, "3": 56, "4": 8}}, "structure_before_relaxing_made_from_the_r2scan_host": {"lattice_angstrom": [[10.618, 0.159, -0.004], [0.159, 11.308, 0.23], [-0.005, 0.229, 10.898]], "positions_angstrom": {"Al1": [0.99, 9.96, 5.15], "Al2": [2.52, 11.26, 3.13], "Al3": [4.6, 9.72, 4.42], "Al4": [9.24, 10.96, 9.61], "Al5": [4.25, 2.27, 3.97], "Al6": [3.45, 5.4, 7.94], "Al7": [0.37, 10.29, 1.71], "Al8": [7.95, 9.86, 1.03], "Al9": [1.33, 5.86, 6.26], "Al10": [2.02, 4.98, 10.68], "Al11": [8.77, 0.58, 6.3], "Al12": [4.76, 6.37, 10.6], "Al13": [8.96, 1.45, 0.62], "Al14": [5.3, 5.09, 2.77], "Al15": [1.32, 0.73, 10.4], "Al16": [6.18, 1.04, 2.01], "Al17": [0.28, 8.64, 10.12], "Al18": [4.34, 3.21, 1.13], "Al19": [1.11, 1.17, 5.49], "Al20": [9.32, 8.65, 3.55], "Al21": [3.36, 9.65, 9.55], "Al22": [10.14, 5.83, 8.77], "Al23": [3.46, 7.29, 4.1], "Al24": [6.49, 0.38, 4.96], "Al25": [2.28, 7.64, 0.85], "Al26": [2.99, 8.5, 6.92], "Al27": [2.62, 1.19, 8.22], "Hf28": [7.99, 7.47, 10.2], "Hf29": [9.93, 8.75, 7.07], "Hf30": [6.82, 5.94, 7.63], "Hf31": [9.13, 1.92, 3.62], "Hf32": [6.51, 9.34, 7.4], "Hf33": [1.32, 2.82, 2.35], "Hf34": [6.52, 7.05, 4.59], "Hf35": [5.72, 0.67, 9.84], "Hf36": [5.57, 2.73, 7.17], "Hf37": [8.48, 2.88, 8.6], "Hf38": [5.12, 9.12, 1.51], "Hf39": [1.18, 5.87, 3.1], "Hf40": [9.1, 4.32, 5.71], "Hf41": [8.8, 5.41, 2.33], "O42": [9.84, 7.03, 2.91], "O43": [-0.4, 8.75, 5.03], "O44": [10.76, 5.18, 5.09], "O45": [4.16, 9.29, 8.01], "O46": [4.97, 4.94, 0.99], "O47": [6.89, 5.74, 3.03], "O48": [3.45, 5.52, 9.72], "O49": [10.42, 11.64, 10.9], "O50": [6.49, 10.65, 1.79], "O51": [8.18, 5.79, 0.59], "O52": [8.33, 10.14, 6.82], "O53": [2.52, 7.51, 2.63], "O54": [5.89, 7.5, 6.52], "O55": [1.64, 2.17, 9.41], "O56": [6.76, 1.24, 6.45], "O57": [10.59, 6.75, 7.27], "O58": [5.05, 4.78, 7.62], "O59": [10.23, 1.65, 1.87], "O60": [4.64, 5.96, 4.13], "O61": [2.31, 4.28, 3.22], "O62": [3.49, 8.68, 5.24], "O63": [6.07, 6.77, 9.51], "O64": [2.81, 6.82, 7.22], "O65": [4.97, 3.37, 2.82], "O66": [10.62, 11.42, 5.97], "O67": [7.7, 8.43, 4.06], "O68": [5.77, 10.23, 5.6], "O69": [8.99, 0.97, 8.14], "O70": [7.84, 5.96, 5.76], "O71": [7.95, 7.96, 8.06], "O72": [8.13, 0.37, 4.42], "O73": [9.1, 2.97, 10.39], "O74": [4.14, 7.57, 0.55], "O75": [10.39, 9.83, 8.73], "O76": [0.83, 8.78, 0.91], "O77": [2.26, -0.05, 4.84], "O78": [2.14, 8.4, 9.92], "O79": [8.38, 5.52, 8.87], "O80": [8.55, 3.84, 3.77], "O81": [9.14, 2.3, 5.74], "O82": [1.06, 10.2, 3.36], "O83": [5.16, 8.28, 3.45], "O84": [6.88, 8.38, 0.8], "O85": [0.81, 4.68, 9.48], "O86": [9.29, 9.92, 2.24], "O87": [1.63, 1.9, 6.98], "O88": [1.64, 6.0, 0.91], "O89": [4.33, 1.43, 8.38], "O90": [7.76, 1.75, 1.97], "O91": [5.18, 1.71, 0.68], "O92": [10.57, 4.48, 2.12], "O93": [4.48, 10.43, 10.74], "O94": [1.75, 0.12, 1.15], "O95": [4.0, 10.35, 2.89], "O96": [7.82, 0.41, 10.65], "O97": [10.08, 7.26, 9.83], "O98": [0.55, 2.11, 4.11], "O99": [2.31, 11.07, 9.36], "O100": [10.04, 3.94, 7.63], "O101": [2.12, 4.47, 7.22], "O102": [8.93, 9.39, 10.57], "O103": [7.35, 3.9, 7.08], "O104": [2.63, 3.32, 0.68], "O105": [5.53, 1.03, 3.66], "O106": [4.38, 2.61, 5.63], "O107": [2.01, 6.57, 4.81], "O108": [2.95, 1.66, 2.95], "O109": [6.58, 10.49, 9.0], "O110": [6.56, 2.34, 9.05], "O111": [1.36, 9.09, 6.71], "Ga112": [1.08, 3.37, 8.15]}}, "gap_in_hse06_ev": 5.74, "gap_in_r2scan_ev": 4.64, "levels": [{"charges": "+1/0", "above_valence_edge_in_hse06_ev": 0.77, "below_conduction_edge_in_hse06_ev": 4.97, "above_valence_edge_in_r2scan_ev": 0.01, "notes_on_hse06": ["Here a carrier lies mainly on the film's atoms beyond the defect's first neighbours at charge +1, in a trap that the film has anyway or that the defect made."]}, {"charges": "0/−1", "above_valence_edge_in_hse06_ev": 5.42, "below_conduction_edge_in_hse06_ev": 0.32, "above_valence_edge_in_r2scan_ev": 4.5}, {"charges": "−1/−2", "above_valence_edge_in_hse06_ev": 4.34, "below_conduction_edge_in_hse06_ev": 1.4, "above_valence_edge_in_r2scan_ev": 3.58}, {"charges": "0/−2", "above_valence_edge_in_hse06_ev": 4.88, "below_conduction_edge_in_hse06_ev": 0.86, "above_valence_edge_in_r2scan_ev": 4.04}], "vertical_levels": [{"from_charge": "−1", "to_charge": "0", "above_valence_edge_in_hse06_ev": 3.29, "below_conduction_edge_in_hse06_ev": 2.45}, {"from_charge": "−1", "to_charge": "−2", "above_valence_edge_in_hse06_ev": 6.32, "below_conduction_edge_in_hse06_ev": -0.57, "notes_on_hse06": ["Here it lies within the conduction band."]}, {"from_charge": "−2", "to_charge": "−1", "above_valence_edge_in_hse06_ev": 1.36, "below_conduction_edge_in_hse06_ev": 4.38}], "u_by_charge_in_hse06_ev": {"−1": -1.08}, "states_in_hse06": [{"charge": "+1", "unpaired_electrons": 1, "carriers": "some trapped elsewhere in the film", "lowest_of_the_charges_tried_at_fermi_levels": "below 0.77 eV", "formation_energy_in_r2scan_ev": 3.14, "correction_included_in_hse06_ev": 0.2, "bonds_of_the_added_Ga": "O at 1.83, O at 1.85, O at 1.89, O at 1.96, O at 2.02 Å", "atoms_with_most_spin": [{"atom": "O61", "spin": 0.87, "from_the_added_atom_angstrom": 5.3, "bonds": "Hf at 2.11, Hf at 2.21 Å"}], "other_minima": [{"uncorrected_energy_over_this_in_hse06_ev": 0.95, "unpaired_electrons": 1, "carriers": "on or beside the defect"}], "unpaired_electrons_tried_in_either_method": [1], "starts": {"HSE06": 3, "r²SCAN": 9}, "largest_force_ev_per_angstrom": 0.014, "relaxed_positions_of_atoms_that_moved_over_0.15_angstrom": {"Hf33": [1.24, 2.63, 2.26], "O94": [1.71, 0.33, 1.21], "O107": [2.12, 6.41, 4.79]}}, {"charge": "0", "unpaired_electrons": 0, "lowest_of_the_charges_tried_at_fermi_levels": "above 0.77 eV and below 4.88 eV", "formation_energy_in_r2scan_ev": 3.14, "bonds_of_the_added_Ga": "O at 1.84, O at 1.85, O at 1.89, O at 1.96, O at 2.02 Å", "unpaired_electrons_tried_in_either_method": [0], "starts": {"HSE06": 1, "r²SCAN": 8}, "largest_force_ev_per_angstrom": 0.015}, {"charge": "−1", "unpaired_electrons": 1, "carriers": "on or beside the defect", "formation_energy_in_r2scan_ev": 7.64, "correction_included_in_hse06_ev": 0.08, "bonds_of_the_added_Ga": "O at 1.92, O at 1.98, O at 2.00, O at 2.00, O at 2.16 Å", "atoms_with_most_spin": [{"atom": "Ga112", "spin": 0.39}, {"atom": "Hf37", "spin": 0.15, "from_the_added_atom_angstrom": 3.0, "bonds": "O at 1.90, O at 2.04, O at 2.10, O at 2.16, O at 2.18, O at 2.79 Å"}, {"atom": "O100", "spin": 0.12, "from_the_added_atom_angstrom": 2.0, "bonds": "Al at 1.92, Ga at 2.00, Hf at 2.07, Hf at 2.16 Å"}], "unpaired_electrons_tried_in_either_method": [1], "starts": {"HSE06": 1, "r²SCAN": 13}, "largest_force_ev_per_angstrom": 0.019, "relaxed_positions_of_atoms_that_moved_over_0.15_angstrom": {"Hf37": [8.63, 2.84, 8.51], "O55": [1.92, 2.14, 9.54], "O79": [8.29, 5.66, 8.93], "O87": [1.81, 1.76, 6.94], "O100": [9.88, 4.33, 7.58], "Ga112": [0.9, 3.22, 8.24]}}, {"charge": "−2", "unpaired_electrons": 0, "carriers": "on or beside the defect", "lowest_of_the_charges_tried_at_fermi_levels": "above 4.88 eV", "formation_energy_in_r2scan_ev": 11.22, "correction_included_in_hse06_ev": 0.33, "bonds_of_the_added_Ga": "O at 1.89, O at 1.93, O at 1.97, Al at 2.40 Å", "unpaired_electrons_tried_in_either_method": [0, 2], "starts": {"HSE06": 1, "r²SCAN": 19}, "largest_force_ev_per_angstrom": 0.035, "relaxed_positions_of_atoms_that_moved_over_0.15_angstrom": {"Al3": [4.44, 9.77, 4.41], "Al4": [9.51, 11.3, 9.69], "Al7": [0.13, 9.59, 1.85], "Al13": [8.84, 1.75, 0.63], "Al15": [1.05, 0.74, 10.65], "Al17": [0.17, 8.85, 10.27], "Al19": [1.22, 1.01, 5.38], "Al20": [9.14, 8.43, 3.76], "Al21": [3.22, 9.93, 9.59], "Al27": [2.65, 1.45, 8.26], "Hf29": [9.95, 8.76, 7.25], "Hf33": [1.37, 2.69, 2.29], "Hf37": [8.6, 2.94, 8.82], "O42": [9.72, 6.84, 3.17], "O44": [10.81, 5.02, 5.08], "O45": [3.94, 9.45, 8.07], "O49": [10.83, 10.78, 11.18], "O51": [8.45, 6.05, 0.6], "O55": [-0.44, 1.52, 10.05], "O57": [10.57, 6.7, 7.13], "O59": [10.13, 1.86, 1.81], "O67": [7.57, 8.43, 4.36], "O70": [7.73, 5.85, 5.76], "O73": [8.42, 3.42, 10.68], "O75": [10.41, 10.04, 8.76], "O76": [0.52, 8.08, 1.12], "O77": [2.26, -0.31, 4.7], "O78": [2.06, 8.75, 10.19], "O82": [1.02, 10.14, 3.21], "O85": [0.78, 4.84, 9.59], "O86": [9.08, 9.6, 2.37], "O87": [2.06, 1.61, 6.69], "O88": [1.86, 5.88, 0.96], "O94": [1.83, 0.78, 1.26], "O96": [8.03, 0.44, 10.72], "O97": [10.12, 7.54, 9.45], "O98": [0.57, 1.92, 4.02], "O99": [2.28, 11.47, 9.56], "O103": [7.46, 3.86, 7.26], "O106": [4.64, 2.81, 5.6], "O108": [2.96, 1.67, 3.2], "O110": [6.66, 2.23, 9.05], "Ga112": [1.22, 3.38, 8.34]}}]}